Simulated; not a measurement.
{"formula": "ReCoB", "space_group": "Pnma", "property": "relaxed structure and formation energy", "method": {"name": "r²SCAN", "program": "our DFT code", "known_error": "On alloys and other crystals with few anions or none in our tests, it missed measured formation enthalpies by 0.05 eV per atom and volumes by 1.5% on average. Its competing phases and elements may have used one too. Put on one zero, their energies agreed within 0.13 meV per atom in nine of ten, but about one magnetic run in fifty ended in another state."}, "notes": ["A learned potential took the relaxation's first steps, and DFT finished it. No distortion of lower symmetry was looked for, except any that an order of spins or orbitals brings, so the crystal may be unstable against one.", "The values with spin–orbit coupling rest on a further run, with no atom moved. All the others leave it out. In our tests on six compounds, our DFT code and VASP differed by 0.01 eV per atom on average in the coupling's effect on the formation energy.", "The hull is built from a list of measured and predicted phases of these elements, in the same method. Most of those were relaxed by a learned potential and then loosely by DFT, which in a few left the potential's cell as it was.", "In our tests the cohesive energies of 22 transition metals missed by 0.4 eV per atom on average, and a compound carries its elements' errors in proportion.", "The states at the Fermi level are averaged over about 0.1 eV.", "The formation energy is relative to hcp Re, ferromagnetic fcc Co (lower in r²SCAN than its usual form) and α-rhombohedral B.", "Our list of phases has no other structure of this formula, so none was compared.", "r²SCAN puts the magnetic metals Cr, Fe and Co too low in energy beside many of their compounds, so one that has been made can seem unstable, most of all where that element is among its competing phases. In our tests, the formation energies of CoSb, Co₂P, Zr₂Co, HfCo₂, FeGe, FeSi and Cr₃Si lay about 0.1 to 0.2 eV per atom above measured ones, but those of Pt's alloys with Cr or Fe (CrPt₃, FePt, FePt₃ and Fe₃Pt) lay about as far below."], "structure": {"cell": {"a": 5.599, "b": 3.243, "c": 6.465}, "sites": [["Re", "4c", 0.0287, 0.25, 0.1714], ["Co", "4c", 0.1453, 0.25, 0.5552], ["B", "4c", 0.2698, 0.25, 0.8751]], "relaxed_in": "r²SCAN", "before_relaxation": {"source": "a measured one from the Crystallography Open Database", "space_group": "Pnma", "cell": {"a": 5.648, "b": 3.221, "c": 6.554}, "sites": [["Re", "4c", 0.021, 0.25, 0.18], ["Co", "4c", 0.142, 0.25, 0.561], ["B", "4c", 0.265, 0.25, 0.877]]}}, "values": {"formation_energy_eV_per_atom": -0.217, "energy_above_hull_meV_per_atom": 27, "cohesive_energy_eV_per_atom": 6.37, "band_gap_eV": 0.0, "states_at_fermi_level_per_eV_per_atom": 0.62, "unenhanced_sommerfeld_coefficient_mJ_per_K2_per_mol_of_atoms": 1.46, "density_g_per_cm3": 14.48, "volume_Å3_per_atom": 9.78, "magnetic_order": "none", "formation_energy_with_spin_orbit_eV_per_atom": -0.2, "band_gap_with_spin_orbit_eV": 0.0, "states_at_fermi_level_with_spin_orbit_per_eV_per_atom": 0.62, "dimensions_of_bonding": 3, "is_polar": false, "nearest_neighbours_Å": {"Co–B": 2.05, "Re–B": 2.34}, "neighbours": {"Re": "5 B (1 at 2.34, 2 at 2.35 and 2 at 2.37 Å), 6 Co at 2.55 to 2.60 Å and 4 Re (2 at 2.76 and 2 at 2.98 Å)", "Co": "4 B (2 at 2.05, 1 at 2.15 and 1 at 2.18 Å), 2 Co at 2.41 Å and 6 Re at 2.55 to 2.60 Å [CoB₄ tetrahedron, angles 97 to 118°]", "B": "4 Co (2 at 2.05, 1 at 2.15 and 1 at 2.18 Å) and 5 Re (1 at 2.34, 2 at 2.35 and 2 at 2.37 Å)"}, "lowest_mixture_of_other_formulas": [{"formula": "ReB2", "space_group": "P6_3/mmc", "share_of_atoms": 0.4, "formation_energy_eV_per_atom": -0.459, "structure_is_from": "the Materials Project"}, {"formula": "Co", "share_of_atoms": 0.333}, {"formula": "Re3B", "space_group": "Cmcm", "share_of_atoms": 0.267, "formation_energy_eV_per_atom": -0.226, "structure_is_from": "the Materials Project"}], "energy_above_that_mixture_meV_per_atom": 27}, "measured": ["Measured at an unlisted temperature: a = 5.648 Å, b = 3.221 Å and c = 6.554 Å (Izvestiya Akademii Nauk SSSR, Neorganicheskie Materialy 9, 1688, 1973; COD 1511055). The relaxed volume is 1.6% smaller. In the measured cell, the relaxed fractional coordinates put every atom within 0.08 Å of its measured place. One Re atom's 2 nearest Re in the measured crystal lie at a mean of 2.87 Å, and in the relaxed one the same atoms lie at a mean of 2.76 Å. Either the calculation or the measurement may be at fault, since published coordinates are often much less sure than the cell.", "Measured: volume 9.94 Å³/atom (diffraction)."], "notes_on_the_results": {"notes": ["The relaxed crystal is itself among the listed phases, one from the Materials Project, and the Materials Project or the COD lists a sample in its space group.", "No lower state came from starting with parallel or opposed spins."]}, "run_times": {"relaxation_and_ground_state": ["Our DFT code, r²SCAN single point, 9 runs (12 atoms): from 9 s (270 k-points, light settings) to 28 s (270 k-points, spin-polarised, light settings) on 4 vCPUs (AMD EPYC), summing to 2.9 min.", "Our DFT code, r²SCAN single point, 3 runs (spin-polarised, light settings): from 11 s (12 atoms, 270 k-points) to 22 s (24 atoms, 128 k-points) on 16 vCPUs (AMD EPYC), summing to 49 s.", "Our DFT code, r²SCAN relaxation (12 atoms, 320 k-points, 7 steps): 16 s on 16 vCPUs (AMD EPYC).", "Our DFT code, r²SCAN single point with band energies (12 atoms, 360 k-points, bands at 317 k-points): 10 s on 16 vCPUs (AMD EPYC).", "Our DFT code, r²SCAN single point with density of states (12 atoms, 250 k-points, 2,000-point k-mesh for the density of states): 7 s on 16 vCPUs (AMD EPYC).", "Our DFT code, r²SCAN+SOC single point with density of states (12 atoms, 250 k-points, 2,000-point k-mesh for the density of states): 46 s on 16 vCPUs (AMD EPYC).", "Together these used 46 vCPU-minutes."]}}